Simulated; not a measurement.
{"formula": "Sr2FeF7", "space_group": "P2_1/c", "property": "refractive index and optical absorption", "method": {"name": "r²SCAN+U by independent particles, moved to HSE06's gap, without excitons, local fields, phonons or spin–orbit coupling", "program": "dft", "known_error": "We have no test on magnets, and in our tests on 54 other crystals with direct gaps over 1.2 eV, it missed the refractive index measured below the gap by 3% on average."}, "notes": ["In a magnet one shift for all transitions is crude, and those within an ion's own shell, which colour many such crystals, are missing.", "The onsets share the error of HSE06's gap. In our tests on 44 magnetic insulators of 3d metals, HSE06 missed the measured gap, mostly an edge of absorption, by 0.7 eV on average, and was usually too wide.", "Coordinates of k are in the reciprocal axes of the conventional cell.", "The remaining notes are on the crystal's structure and ground state.", "In our tests on five chlorides and bromides, the gap in r²SCAN with a U was up to 1.5 eV too narrow. We have tested no fluoride, whose gap may be several eV too narrow.", "r²SCAN+U can choose the wrong magnetic order, or give one to a crystal that really has none."], "caution": "The crystal's structure or ground state is in some doubt; see the notes after the results.", "structure": {"cell": {"a": 5.387, "b": 12.084, "c": 8.142, "beta": 90.28}, "sites": [["Sr", "4e", 0.2369, 0.22, 0.4505], ["Sr", "4e", 0.2374, 0.5609, 0.3217], ["Fe", "4e", 0.2803, 0.6248, 0.7825], ["F", "4e", 0.0189, 0.7456, 0.3001], ["F", "4e", 0.0196, 0.6053, 0.594], ["F", "4e", 0.1945, 0.6316, 0.0155], ["F", "4e", 0.2113, 0.0358, 0.283], ["F", "4e", 0.3926, 0.074, 0.6275], ["F", "4e", 0.4833, 0.7337, 0.2927], ["F", "4e", 0.4872, 0.606, 0.5769]], "relaxed_in": "r²SCAN+U (U = 2.5 eV on Fe)", "starting_structure": "a guess, made by putting other elements into another crystal's structure, and relaxing or resizing it with learned potentials"}, "values": {"refractive_index_at_long_wavelengths": 1.54, "electronic_permittivity": 2.39, "refractive_index_at_589_nm": 1.56, "refractive_index_at_589_nm_by_polarisation": {"at 17° from a": 1.55, "along b": 1.56, "at 18° from c": 1.56}, "birefringence_at_long_wavelengths": 0.009, "birefringence_at_589_nm": 0.01, "abbe_number": 57, "onset_of_direct_absorption_at_1_per_μm_eV": 5.47, "onset_above_band_gap_eV": 0.03, "onset_of_direct_absorption_at_10_per_μm_eV": 6.15, "direct_absorption_at_589_nm_per_μm": 0, "efficiency_of_an_ideal_solar_cell_0.5_μm_thick_by_direct_absorption_percent": 0.0}, "ground_state": {"method": "r²SCAN+U", "program": "dft", "energy_above_hull_meV_per_atom": 10, "magnetic_order": "antiferromagnetic", "kind_of_order_is_decided_in_this_method": false}, "notes_on_the_results": {"notes": ["Every transition is moved up by 1.35 eV, which makes the least direct gap 5.44 eV, as in HSE06. That is also its band gap.", "The transition across r²SCAN+U's least direct gap, at the zone-boundary point k = (0.5, 0, 0), is forbidden or nearly so: its Kane energy 2|p|²/m is under 0.01 eV. No transition at that point up to 3.0 eV higher has a mean Kane energy of 1 eV.", "Some polarisation reaches 1 per μm at 5.46 eV, and at 5.55 eV all of them do, a spread of 0.09 eV. The first polarisation lies along c and the last at 4° from a, 84° apart.", "Up to 12 eV, the mean ε₂, smoothed by 0.1 eV, has peaks of 1.6 at 6.9 eV and 1.3 at 8.4 eV.", "The remaining notes are on the crystal's structure and ground state.", "The magnetic order is undecided, since the lowest states are too close to rank with confidence."]}, "run_times": {"this_property": ["HSE06 single point with band energies (40 atoms, 12 k-points, bands at 8 k-points, spin-polarised): 2.3 min on 16 vCPUs (AMD EPYC).", "r²SCAN+U single point with independent-particle optics (40 atoms, 84 k-points, 346 bands, k·p interpolation between the k-points, spin-polarised): 5.0 min on 16 vCPUs (AMD EPYC).", "r²SCAN+U single point with independent-particle optics (40 atoms, 84 k-points, 1 k-point for the optics, 128 empty bands, spin-polarised): 3.0 min on 16 vCPUs (AMD EPYC).", "Together these used 2.8 vCPU-hours."]}}